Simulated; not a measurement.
{"material": "amorphous SiO₂/largely crystalline HfO₂ with an oxide layer of 75% La and 25% Ba", "family": "dipole layers between amorphous silica and largely crystalline hafnia", "design": {"dopant": "La", "codopant": "Ba", "share": 25}, "added_cations_1e14_per_cm2": {"Ba": 1.81, "La": 5.44}, "method": "Learned potentials made this structure. NEP89 quenched the two films, and PET-MAD relaxed them, and then, with every mass set to 25 u, melted the middle of the stack at 5000 K, held it at 3200 K for 4.5 ps, cooled it to 1400 K in 9 ps and then to 100 K, and relaxed it. r²SCAN at 500 eV (PAW, Γ point, dipole correction) then relaxed it for up to 12 steps, towards 0.12 eV/Å. Atoms tagged 0 stayed where the potentials put them, and those tagged 2 moved as one body. The undoped stacks' and crystalline oxides' values were calculated beforehand in the DFT code, with the same PAW files. A threshold shift is the vacuum step of a blank, which is the same stack with a layer of HfO₂, less this stack's.", "check_against_measurements": "This method missed its check: for six elements, differences between mean shifts were 0.32 V off, where 0.25 was allowed and predicting no change gives 0.44. That supports a large change's direction, and not its size. The other quantities are unchecked. No measured shift was compared for Ba.", "limits": "There is no silicon channel, gate metal or fixed charge, and the layer was put at the interface by hand. The potentials have no explicit long-range electrostatics. PET-MAD's energies favour large dipoles more than r²SCAN's do, so it probably exaggerates differences between layers. The slab's free faces can set its gap. The melt's height is fixed by an assumed volume for each oxide, which the added thickness mostly repeats.", "note": "This is one small glass. Its step scatters from glass to glass by 0.6 to 1.2 V, depending on the layer, so only the mean of many is a prediction. A state's shares are as the DFT code divides it among the atoms, and another division would give other shares.", "zero_of_the_shifts": "The blank only adds HfO₂ to HfO₂, which should shift nothing, yet its vacuum step lies 0.26 ± 0.05 V from that of the stack with no layer, for an unknown cause. So the zero of these shifts is unsure by about that much, and those from the blank were mostly more negative than the measured ones.", "threshold_shift_of_all_cells_V": {"mean": -0.888, "standard_error": 0.074, "cells": 128, "mean_from_the_stack_with_no_layer": -0.624}, "r2SCAN": {"vacuum_step_hafnia_less_silica_eV": -0.257, "slab_gap_eV": 3.555, "highest_filled_state_shares": {"O": 0.95, "Si": 0.0, "Hf": 0.04, "La": 0.01, "Ba": 0.0}, "lowest_empty_state_shares": {"O": 0.5, "Si": 0.04, "Hf": 0.03, "La": 0.32, "Ba": 0.12}, "threshold_shift_V": -0.719, "largest_force_left_eV_per_angstrom": 0.085, "dopants": {"Ba": {"effective_coordination_number": 3.83, "oxygen_bond_angstrom": 2.591, "share_of_its_oxygens_on_Si": 1.0, "share_of_its_oxygens_on_Hf": 0.0}, "La": {"effective_coordination_number": 5.09, "oxygen_bond_angstrom": 2.407, "share_of_its_oxygens_on_Si": 0.35, "share_of_its_oxygens_on_Hf": 0.7}}, "Si_O_Si_bridges": 42, "oxygens_on_one_Si": 12, "O_O_bonds": 0}, "structure_from_the_learned_potentials": {"cell_angstrom": [10.5, 10.5, 30.0], "elements": "O O O O O O Si O Si Si Si O O O O O Si Si Si O O O O O O Si Si Si O O O Si O O O O Si O O O O Si O O O O Si Si O O Si Si O O Si O O O O O Si Si Si Si O O O Si O O O Si O O Hf O O Hf O Hf O O O Hf O Hf O O O O Hf O Hf Hf Hf Hf O O O O O O Hf O O O Hf O Hf O O O O Hf O O Hf Hf O O O Hf O O Hf O Hf O O O Hf Hf O O O Hf Hf O O O O Hf O O O O La O O La O O O Ba La La O Ba O La O O La", "tags": "1011100110110100010100100110001000010111100100001000111100111110010101012111221222212211122121112112112221111211222212122112211221112212211122211111111111111111111", "positions_angstrom": [[7.85, 2.579, 10.005], [5.072, 6.774, 6.661], [5.011, 6.702, 10.151], [7.546, 4.35, 11.728], [1.762, 9.96, 12.509], [7.881, 7.636, 6.324], [1.552, 8.604, 6.666], [6.032, 8.787, 11.024], [4.483, 5.168, 9.839], [4.148, 9.952, 6.499], [8.524, 10.087, 11.672], [3.546, 4.781, 11.027], [2.979, 3.093, 6.568], [7.33, 10.264, 12.746], [3.766, 5.393, 8.391], [9.77, 1.144, 8.756], [4.413, 2.364, 6.8], [9.471, 7.618, 13.144], [8.202, 1.289, 9.159], [5.81, 4.222, 9.719], [1.189, 4.68, 8.15], [5.832, 3.13, 6.492], [1.304, 1.92, 11.46], [2.469, 7.542, 7.531], [9.342, 5.638, 5.603], [1.506, 9.163, 13.929], [4.417, 1.387, 11.969], [9.357, 4.074, 6.049], [6.7, 7.83, 8.515], [0.802, 9.751, 7.53], [1.165, 6.457, 10.064], [0.252, 5.694, 9.011], [4.373, 0.968, 5.951], [9.897, 6.681, 8.01], [2.63, 5.498, 6.068], [7.647, 6.673, 10.565], [3.447, 0.871, 8.953], [5.769, 2.263, 11.569], [0.748, 10.014, 10.217], [6.927, 9.819, 16.052], [0.566, 7.885, 13.435], [7.42, 2.819, 6.772], [1.883, 1.278, 8.77], [9.65, 4.193, 16.845], [0.444, 3.66, 5.961], [4.423, 2.023, 8.388], [1.805, 4.212, 6.693], [0.62, 0.262, 8.769], [9.036, 8.557, 11.863], [3.784, 10.035, 8.091], [9.432, 7.019, 6.47], [6.34, 7.835, 6.938], [4.799, 10.458, 12.677], [9.634, 4.959, 10.066], [6.396, 7.527, 10.07], [2.81, 8.604, 14.653], [8.34, 2.939, 5.363], [7.462, 1.465, 7.705], [5.798, 8.163, 13.623], [3.77, 0.779, 10.546], [6.376, 0.558, 16.92], [8.565, 5.516, 11.184], [5.976, 9.353, 12.588], [3.541, 6.37, 7.116], [8.438, 3.956, 7.447], [8.008, 10.486, 10.152], [2.795, 9.296, 5.794], [6.668, 3.342, 10.776], [5.598, 9.187, 6.374], [9.752, 0.512, 12.161], [0.24, 7.899, 5.927], [0.8, 0.464, 11.624], [7.719, 3.074, 22.618], [6.352, 1.253, 20.782], [2.011, 6.479, 20.571], [8.081, 5.266, 18.636], [7.718, 10.075, 22.619], [3.88, 1.32, 23.116], [8.689, 4.768, 20.921], [1.215, 6.57, 24.211], [7.762, 1.322, 24.576], [10.247, 6.572, 22.817], [10.246, 3.071, 22.819], [7.57, 2.882, 20.538], [2.51, 4.82, 24.587], [1.215, 3.07, 24.211], [8.908, 8.382, 20.934], [8.352, 7.772, 18.513], [1.166, 1.35, 20.719], [7.762, 4.822, 24.574], [6.469, 3.069, 24.205], [3.606, 8.288, 21.004], [9.132, 4.821, 23.103], [2.286, 3.11, 20.533], [4.888, 1.357, 19.318], [10.353, 1.267, 19.172], [0.069, 1.32, 24.632], [5.781, 6.298, 19.462], [8.922, 1.324, 20.955], [5.323, 1.319, 24.637], [3.109, 6.749, 18.9], [6.211, 4.684, 16.348], [1.215, 10.069, 24.212], [0.068, 4.821, 24.633], [2.469, 6.573, 22.63], [8.835, 2.774, 18.957], [7.724, 3.765, 17.334], [10.486, 1.247, 17.107], [7.648, 10.086, 20.401], [10.245, 10.07, 22.82], [3.679, 1.318, 20.996], [6.367, 8.561, 20.38], [4.993, 10.07, 22.824], [6.469, 6.569, 24.205], [2.51, 1.323, 24.588], [5.322, 8.319, 24.636], [4.729, 8.046, 19.286], [9.132, 1.32, 23.104], [1.182, 10.132, 18.881], [2.467, 3.074, 22.628], [7.72, 6.574, 22.618], [7.635, 6.791, 20.074], [9.357, 6.084, 12.505], [2.51, 8.322, 24.585], [3.882, 8.32, 23.114], [6.204, 3.16, 18.974], [10.252, 8.424, 19.062], [5.322, 4.82, 24.636], [7.761, 8.321, 24.573], [6.511, 0.227, 18.518], [2.344, 10.049, 20.548], [10.006, 4.655, 19.244], [0.068, 8.319, 24.633], [4.993, 3.07, 22.824], [3.735, 2.269, 13.128], [6.469, 10.069, 24.206], [9.133, 8.32, 23.103], [9.08, 10.209, 18.911], [0.39, 8.461, 17.129], [4.777, 8.079, 17.232], [4.994, 6.569, 22.822], [3.88, 4.82, 23.115], [2.467, 10.076, 22.629], [3.506, 4.806, 20.888], [3.506, 2.782, 18.903], [0.921, 3.177, 18.779], [2.601, 9.273, 16.85], [3.837, 10.035, 19.067], [0.947, 4.687, 20.789], [4.9, 2.844, 15.116], [3.282, 3.802, 16.152], [4.804, 1.035, 16.788], [1.119, 8.349, 20.658], [2.755, 8.092, 10.781], [9.394, 9.835, 16.119], [6.442, 7.554, 15.673], [8.654, 7.885, 14.506], [1.384, 4.257, 11.848], [0.824, 10.223, 14.938], [1.04, 3.024, 16.451], [7.207, 1.914, 16.454], [0.324, 6.447, 19.132], [4.43, 4.814, 18.234]]}, "structure_after_r2SCAN": {"cell_angstrom": [10.5, 10.5, 30.0], "elements": "O O O O O O Si O Si Si Si O O O O O Si Si Si O O O O O O Si Si Si O O O Si O O O O Si O O O O Si O O O O Si Si O O Si Si O O Si O O O O O Si Si Si Si O O O Si O O O Si O O Hf O O Hf O Hf O O O Hf O Hf O O O O Hf O Hf Hf Hf Hf O O O O O O Hf O O O Hf O Hf O O O O Hf O O Hf Hf O O O Hf O O Hf O Hf O O O Hf Hf O O O Hf Hf O O O O Hf O O O O La O O La O O O Ba La La O Ba O La O O La", "tags": "1011100110110100010100100110001000010111100100001000111100111110010101012111221222212211122121112112112221111211222212122112211221112212211122211111111111111111111", "positions_angstrom": [[7.814, 2.588, 9.965], [5.072, 6.774, 6.661], [4.976, 6.731, 10.116], [7.546, 4.273, 11.728], [1.78, 10.109, 12.454], [7.881, 7.636, 6.324], [1.552, 8.604, 6.666], [6.055, 8.773, 11.02], [4.45, 5.195, 9.856], [4.148, 9.952, 6.499], [8.446, 9.998, 11.621], [3.497, 4.889, 11.057], [2.979, 3.093, 6.568], [7.33, 10.132, 12.792], [3.766, 5.393, 8.391], [9.77, 1.144, 8.756], [4.413, 2.364, 6.8], [9.385, 7.565, 12.915], [8.202, 1.289, 9.159], [5.737, 4.196, 9.772], [1.189, 4.68, 8.15], [5.832, 3.13, 6.492], [0.999, 1.988, 11.353], [2.469, 7.542, 7.531], [9.342, 5.638, 5.603], [1.417, 9.17, 13.749], [4.408, 1.294, 11.895], [9.357, 4.074, 6.049], [6.7, 7.83, 8.515], [0.802, 9.751, 7.53], [1.138, 6.449, 10.084], [0.252, 5.694, 9.011], [4.373, 0.968, 5.951], [9.897, 6.681, 8.01], [2.63, 5.498, 6.068], [7.564, 6.532, 10.504], [3.447, 0.871, 8.953], [5.766, 2.181, 11.555], [0.714, 9.999, 10.202], [6.531, 9.69, 15.747], [0.457, 7.974, 13.116], [7.42, 2.819, 6.772], [1.883, 1.278, 8.77], [9.083, 4.166, 16.515], [0.444, 3.66, 5.961], [4.423, 2.023, 8.388], [1.805, 4.212, 6.693], [0.62, 0.262, 8.769], [8.904, 8.45, 11.61], [3.784, 10.035, 8.091], [9.432, 7.019, 6.47], [6.34, 7.835, 6.938], [4.811, 10.43, 12.695], [9.62, 4.897, 9.986], [6.385, 7.509, 10.065], [2.651, 8.412, 14.388], [8.34, 2.939, 5.363], [7.462, 1.465, 7.705], [5.674, 8.002, 13.547], [3.774, 0.666, 10.512], [5.893, 0.412, 16.563], [8.542, 5.418, 11.098], [5.941, 9.25, 12.628], [3.541, 6.37, 7.116], [8.438, 3.956, 7.447], [7.951, 10.509, 10.143], [2.795, 9.296, 5.794], [6.632, 3.301, 10.781], [5.598, 9.187, 6.374], [9.698, 0.341, 12.213], [0.24, 7.899, 5.927], [0.706, 0.482, 11.574], [7.056, 2.938, 22.165], [5.695, 1.136, 20.358], [1.348, 6.37, 20.118], [7.414, 5.138, 18.243], [7.055, 9.94, 22.166], [3.217, 1.185, 22.663], [8.046, 4.654, 20.497], [0.552, 6.434, 23.758], [7.099, 1.187, 24.123], [9.584, 6.436, 22.364], [9.583, 2.936, 22.366], [6.909, 2.743, 20.101], [1.846, 4.684, 24.134], [0.552, 2.934, 23.758], [8.278, 8.234, 20.477], [7.621, 7.618, 18.074], [0.516, 1.208, 20.274], [7.099, 4.686, 24.121], [5.806, 2.933, 23.752], [2.924, 8.126, 20.581], [8.469, 4.685, 22.65], [1.654, 2.97, 20.075], [4.262, 1.221, 18.854], [9.718, 1.14, 18.716], [-0.594, 1.184, 24.178], [5.138, 6.114, 19.27], [8.271, 1.186, 20.497], [4.66, 1.183, 24.184], [2.446, 6.696, 18.424], [5.681, 4.596, 15.968], [0.552, 9.933, 23.758], [-0.595, 4.685, 24.18], [1.806, 6.438, 22.177], [8.215, 2.66, 18.546], [7.177, 3.637, 16.939], [9.805, 1.237, 16.655], [7.026, 9.964, 19.961], [9.582, 9.934, 22.367], [3.026, 1.191, 20.523], [5.761, 8.43, 20.059], [4.33, 9.934, 22.371], [5.806, 6.433, 23.752], [1.846, 1.188, 24.135], [4.659, 8.183, 24.183], [4.176, 7.897, 18.992], [8.469, 1.185, 22.651], [0.569, 10.021, 18.389], [1.804, 2.939, 22.175], [7.057, 6.438, 22.165], [7.014, 6.608, 19.74], [9.387, 6.003, 12.371], [1.847, 8.187, 24.132], [3.218, 8.184, 22.661], [5.577, 3.018, 18.516], [9.57, 8.29, 18.593], [4.659, 4.684, 24.183], [7.098, 8.186, 24.12], [5.955, 0.085, 18.162], [1.691, 9.931, 20.088], [9.386, 4.533, 18.828], [-0.595, 8.183, 24.18], [4.33, 2.934, 22.371], [3.526, 2.225, 12.835], [5.806, 9.933, 23.753], [8.47, 8.184, 22.65], [8.47, 10.071, 18.454], [-0.275, 8.276, 16.695], [4.396, 7.767, 16.973], [4.33, 6.433, 22.369], [3.217, 4.684, 22.662], [1.804, 9.94, 22.176], [2.854, 4.684, 20.388], [2.884, 2.656, 18.425], [0.304, 3.046, 18.381], [2.058, 8.822, 16.621], [3.248, 9.846, 18.653], [0.307, 4.56, 20.363], [4.42, 2.748, 14.905], [2.672, 3.8, 15.725], [4.314, 0.879, 16.466], [0.458, 8.243, 20.177], [2.761, 8.018, 10.962], [8.982, 9.855, 15.57], [6.257, 7.313, 15.723], [8.529, 7.806, 14.23], [1.39, 4.267, 11.944], [0.748, 10.124, 14.854], [0.501, 2.99, 16.06], [6.671, 1.793, 16.068], [-0.325, 6.322, 18.702], [3.841, 4.74, 17.881]]}, "run_times": ["melt and quench of 2 cells with the learned potential PET-MAD, 64 runs (163 atoms): 2,052 to 6,384 s each on 4 vCPUs (AMD EPYC, Intel Xeon).", "r²SCAN relaxation, 128 runs (163 atoms): 150 to 1,364 s each on 16 vCPUs (AMD EPYC, Intel Xeon).", "HSE06 single point, 4 runs (163 atoms): 572 to 714 s each on 16 vCPUs (AMD EPYC)."]}